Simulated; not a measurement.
{"film": "porous organosilicate glass (SiCOH) with two methyl groups to three Si", "guest": "Ru", "charge": "0", "method": "Plane-wave PAW DFT in our DFT code, at Γ, in fixed periodic cells with one added atom of the guest. Many starts were proposed by a learned potential, and r²SCAN found every structure here, with a cutoff of 330 eV, coarse grids and a held total spin. Energies are single points at those structures, with a free spin and the program's search for lower electronic states, in r²SCAN, r²SCAN+rVV10 and PBEsol at 570 eV, and in HSE06 and DD-PBE0 at 510 eV. (The cutoffs are smooth, and the program's warnings quote their upper ends, 10% higher.) Another method may prefer another site, spin or path than r²SCAN's. DD-PBE0 is PBE0 with 1/ε∞ of exact exchange, here 0.54. A full shell with a wide gap was tested for a magnetic state only in r²SCAN. There is no spin–orbit coupling, and no thermal or zero-point term. A cell's highest filled and lowest empty Kohn–Sham levels are given where they lie at the guest, shifted for its images, which can put them outside the gap.", "cells": "The film is modelled by 5 periodic cells, with no surface, which were chosen from 12 for a low energy and a wide gap. Each was built from chosen groups, with no dangling bond, by Wooten, Winer and Weaire's bond switching on our own rough springs, at a chosen 1.12 g/cm³ and around a pore about 1 nm wide, so its chemistry is assumed, and a deposited film has more defects. The learned potential PET-MAD-S 1.6 then relaxed each, with or without a brief anneal, and kept whichever of 50 or more local disturbances lowered it, and r²SCAN+rVV10 relaxed it to zero stress. This record uses 3 of them.", "check_against_measurements": "This film and charge haven't been checked. In the method's main check, which it missed, singly charged ions' barriers in SiO₂ and As₂Se₃ were about a quarter too low. Six looser comparisons were from 56% too low to 31% too high, and four disputed or doubtful measurements were missed by factors of 2 to 9.", "known_errors": "Cells' barriers scatter by a median 21% of their mean. A missed chain leaves a barrier too high, and a missed site too low. Searched twice as hard from another seed, 11 barriers under 2.8 eV moved by a mean of 7% (37% at worst). Higher ones are usually too high: 11 moved by a mean of 12% (39% at worst), mostly downwards. The RPA, at r²SCAN's structures, differed from 113 full shells' barriers by a mean of 4%, and VASP's r²SCAN from 14 barriers by 1%. In cells four times as large, 9 barriers at charge +1 moved by a mean of 1.4%, and 3 other saddles weren't found again. Real films have rarer and deeper traps, and other defects, than a few small cells do.", "film_alone": {"atoms_in_a_cell": {"Si": 27, "C": 18, "O": 45, "H": 54}, "density_g_per_cm3": 1.29, "r²SCAN_permittivity_at_Γ_as_a_median_of_three_cells": {"static": 2.59, "optical": 1.85}, "gap_at_Γ_eV": {"r²SCAN": 6.39, "r²SCAN+rVV10": 6.26, "PBEsol": 5.65, "HSE06": 7.02, "DD-PBE0": 10.24}}, "definitions": "A cell's barrier is the highest top on the lowest chain of hops found that takes the guest from its lowest site to a site at least 10 Å away, and counts from the lowest site. The search, in r²SCAN, pulled the guest from the low sites in many directions, ran elastic bands between some of them, converged the saddles that mattered, and relaxed to both sides of each. The other methods were run only at the first site and r²SCAN's one or two highest tops, so they can miss their own highest. It's that atom's own barrier, with no field and no other defect. The charge is the whole cell's, and the barrier has no correction for its images. The film's strain energy is that of its atoms as they stand, with the guest taken away, over the untouched film. Its lasting change compares the last site with the first, each emptied and relaxed. Two of the film's atoms count as bonded up to 0.33 Å over their covalent radii's sum, unless both are Si, Ge, B or P and they share two or more N, O or C neighbours. A bond is listed as broken or made only if their distance also changes by over 0.5 Å, and a metal's contacts with metals, Si or Ge aren't listed.", "this_charge's_mean_energy_over_the_stablest_at_mid-gap_eV": {"r²SCAN": 0.0, "HSE06": 0.0}, "mean_barrier_eV": {"r²SCAN": 2.26, "r²SCAN+rVV10": 2.27, "PBEsol": 2.47, "HSE06": 2.14, "DD-PBE0": 2.1}, "methods_spread_percent_of_r²SCAN's": 16, "methods_agree_on_the_cells'_order": true, "rates": {"about": "log₁₀ of the rate a second of such a move, from each method's mean barrier, with an assumed prefactor of 10¹³ a second, no field, and the film and the charge unchanged. An error of 0.2 eV is 1.5 powers of ten at 400 °C.", "100 °C": {"r²SCAN": -17.5, "r²SCAN+rVV10": -17.7, "PBEsol": -20.4, "HSE06": -15.9, "DD-PBE0": -15.4, "r²SCAN's_slowest_and_fastest_cells": [-21.4, -14.9]}, "400 °C": {"r²SCAN": -3.9, "r²SCAN+rVV10": -4.0, "PBEsol": -5.5, "HSE06": -3.0, "DD-PBE0": -2.7, "r²SCAN's_slowest_and_fastest_cells": [-6.1, -2.5]}}, "by_cell": {"cell 1": {"search": "612 pulls (255 of them drawing together atoms of the film that had lost a bond) and 15 bands met 495 sites and 20 converged saddles, in 41,983 force calls, of which the last 14,798 gained little or nothing.", "barrier_eV": {"r²SCAN": 2.18, "r²SCAN+rVV10": 2.17, "PBEsol": 2.47, "HSE06": 2.11, "DD-PBE0": 2.11}, "r²SCAN": {"lowest_site": {"neighbours_Å": "H 1.55, C 1.81, Si 2.27, O 2.30, O 2.51", "guest's_Bader_charge_e": 0.09, "cell's_moment_μB": 0, "highest_filled_level": {"over_the_film's_valence_edge_eV": 3.06, "share_on_the_guest": 0.72}, "lowest_empty_level": {"over_the_film's_valence_edge_eV": 5.36, "share_on_the_guest": 0.45}, "film's_strain_energy_eV": 7.99}, "highest_top": {"distance_from_the_lowest_site_Å": 5.0, "film's_bonds_changed_since_then": {"made": {"Si–C": 1, "C–H": 1}}, "guest's_Bader_charge_e": -0.16, "cell's_moment_μB": 2.0, "guest's_Hirshfeld_moment_μB": 1.74, "highest_filled_level": {"over_the_film's_valence_edge_eV": 3.84, "share_on_the_guest": 0.83}, "lowest_empty_level": {"over_the_film's_valence_edge_eV": 5.23, "share_on_the_guest": 0.78}, "film's_strain_energy_eV": 2.13}, "hops": [{"top_is": "the highest point of a pull or a band, as no saddle converged", "neighbours_at_the_top_Å": "H 1.58, C 1.85, O 2.24, Si 2.38, O 2.69", "neighbours_there_Å": "H 1.57, C 1.81, Si 2.24, O 2.45, O 2.48", "guest_moves_Å": 3.5, "film's_largest_move_Å": 4.1, "lesser_sites_passed": 1}, {"top_is": "the highest point of a pull or a band, as no saddle converged", "neighbours_at_the_top_Å": "H 1.55, C 1.90, O 2.17, H 2.31, O 2.40, Si 2.67", "guest_moves_Å": 2.7, "film's_largest_move_Å": 3.9, "lesser_sites_passed": 3}, {"top_is": "the highest point of a pull or a band, as no saddle converged", "guest_moves_Å": 3.0, "film's_largest_move_Å": 4.9, "lesser_sites_passed": 1}, {"top_is": "the highest point of a pull or a band, as no saddle converged", "neighbours_there_Å": "H 1.57, C 2.10, O 2.19, O 2.44, O 2.50", "guest_moves_Å": 0.9, "film's_largest_move_Å": 2.0}, {"top_is": "the highest point of a pull or a band, as no saddle converged", "neighbours_at_the_top_Å": "O 2.20, Si 2.25, O 2.25, H 2.25", "neighbours_there_Å": "H 1.54, C 1.99, C 2.06, Si 2.27, O 2.70", "guest_moves_Å": 1.2, "film's_largest_move_Å": 2.9, "lesser_sites_passed": 1}, {"top_is": "the highest point of a pull or a band, as no saddle converged", "neighbours_at_the_top_Å": "C 2.02, Si 2.21, C 2.31, O 2.56", "neighbours_there_Å": "H 1.82, C 1.88, O 2.15, Si 2.24", "guest_moves_Å": 2.5, "film's_largest_move_Å": 3.9, "lesser_sites_passed": 3}], "film's_bonds_changed_at_the_end": {"broken": {"Si–C": 1}, "made": {"Si–C": 1, "C–H": 1}}, "lasting_change_in_the_film_eV": 0.0}}, "cell 2": {"search": "3 paths that a learned potential proposed, 341 pulls (118 of them drawing together atoms of the film that had lost a bond) and 11 bands met 227 sites and 16 converged saddles, in 22,430 force calls, of which the last 4,861 gained little or nothing.", "barrier_eV": {"r²SCAN": 2.55, "r²SCAN+rVV10": 2.57, "PBEsol": 2.61, "HSE06": 2.4, "DD-PBE0": 2.3}, "r²SCAN": {"lowest_site": {"film's_bonds_changed": {"broken": {"C–H": 2}}, "neighbours_Å": "H 1.53, C 2.02, C 2.05, Si 2.25, O 2.61, O 2.66", "guest's_Bader_charge_e": -0.02, "cell's_moment_μB": 0, "highest_filled_level": {"share_on_the_guest": 0.72}, "lowest_empty_level": {"over_the_film's_valence_edge_eV": 5.09, "share_on_the_guest": 0.47}, "film's_strain_energy_eV": 8.13}, "highest_top": {"distance_from_the_lowest_site_Å": 2.2, "film's_bonds_changed_since_then": {"broken": {"C–H": 1}, "made": {"Si–C": 1, "C–H": 1}}, "neighbours_Å": "H 1.56, O 2.04, C 2.06, Si 2.32", "guest's_Bader_charge_e": 0.26, "cell's_moment_μB": 0.0, "highest_filled_level": {"over_the_film's_valence_edge_eV": 2.35, "share_on_the_guest": 0.74}, "lowest_empty_level": {"over_the_film's_valence_edge_eV": 4.03, "share_on_the_guest": 0.64}, "film's_strain_energy_eV": 7.31}, "hops": [{"top_is": "the highest point of a pull or a band, as no saddle converged", "neighbours_at_the_top_Å": "H 1.61, H 1.72, C 2.01, O 2.30, O 2.37, O 2.56", "neighbours_there_Å": "H 1.53, H 1.56, C 2.07, C 2.07, O 2.46, O 2.52", "guest_moves_Å": 0.7, "film's_largest_move_Å": 2.2, "lesser_sites_passed": 1}, {"top_is": "the highest point of a pull or a band, as no saddle converged", "neighbours_at_the_top_Å": "H 1.56, O 2.04, C 2.06, Si 2.32", "neighbours_there_Å": "H 1.55, H 1.55, C 1.83, O 2.36, O 2.51", "guest_moves_Å": 2.2, "film's_largest_move_Å": 4.6, "lesser_sites_passed": 5}, {"neighbours_at_the_top_Å": "H 1.55, C 2.06", "neighbours_there_Å": "H 1.52, H 1.56, C 2.02, C 2.03", "guest_moves_Å": 3.5, "film's_largest_move_Å": 4.6, "lesser_sites_passed": 8}, {"top_is": "the highest point of a pull or a band, as no saddle converged", "neighbours_at_the_top_Å": "H 1.55, H 2.00, C 2.13, O 2.38, O 2.67", "neighbours_there_Å": "H 1.52, H 1.55, C 2.05, C 2.06", "guest_moves_Å": 2.1, "film's_largest_move_Å": 2.6, "lesser_sites_passed": 6}, {"top_is": "the highest point of a pull or a band, as no saddle converged", "neighbours_at_the_top_Å": "H 1.55, H 1.94, C 2.05, H 2.10", "neighbours_there_Å": "H 1.54, H 1.54, C 2.12, C 2.12, H 2.28, O 2.30, O 2.35", "guest_moves_Å": 5.5, "film's_largest_move_Å": 7.3, "lesser_sites_passed": 6}, {"top_is": "the highest point of a pull or a band, as no saddle converged", "neighbours_at_the_top_Å": "H 1.67, O 2.14, O 2.15, Si 2.41, C 2.44", "guest_moves_Å": 1.4, "film's_largest_move_Å": 2.2, "lesser_sites_passed": 3}], "film's_bonds_changed_at_the_end": {"broken": {"Si–C": 1, "C–H": 5}, "made": {"Si–C": 1, "C–H": 5}}, "lasting_change_in_the_film_eV": 0.67}}, "cell 3": {"search": "481 pulls (195 of them drawing together atoms of the film that had lost a bond) and 17 bands met 404 sites and 18 converged saddles, in 34,650 force calls, of which the last 8,251 gained little or nothing.", "barrier_eV": {"r²SCAN": 2.07, "r²SCAN+rVV10": 2.08, "PBEsol": 2.34, "HSE06": 1.92, "DD-PBE0": 1.89}, "r²SCAN": {"lowest_site": {"guest's_Bader_charge_e": 0.07, "cell's_moment_μB": 0, "highest_filled_level": {"over_the_film's_valence_edge_eV": 2.66, "share_on_the_guest": 0.75}, "lowest_empty_level": {"over_the_film's_valence_edge_eV": 5.25, "share_on_the_guest": 0.47}, "film's_strain_energy_eV": 7.96}, "highest_top": {"distance_from_the_lowest_site_Å": 8.1, "film's_bonds_changed_since_then": {"broken": {"C–H": 4}, "made": {"Si–C": 1, "C–H": 4}}, "neighbours_Å": "H 1.56, H 2.05, C 2.10, O 2.32, H 2.36", "guest's_Bader_charge_e": 0.52, "cell's_moment_μB": 0.0, "guest's_Hirshfeld_moment_μB": 0.02, "highest_filled_level": {"over_the_film's_valence_edge_eV": 3.44, "share_on_the_guest": 0.75}, "lowest_empty_level": {"over_the_film's_valence_edge_eV": 5.1, "share_on_the_guest": 0.58}, "film's_strain_energy_eV": 5.64}, "hops": [{"top_eV": 2.05, "top_is": "the highest point of a pull or a band, as no saddle converged", "neighbours_at_the_top_Å": "H 1.56, C 2.07, C 2.15, Si 2.58", "next_site_eV": 0.2, "neighbours_there_Å": "H 1.53, H 1.55, C 2.05, C 2.06, O 2.41", "guest_moves_Å": 0.9, "film's_largest_move_Å": 2.9, "lesser_sites_passed": 1}, {"top_eV": 1.25, "top_is": "the highest point of a pull or a band, as no saddle converged", "next_site_eV": 0.2, "neighbours_there_Å": "H 1.53, H 1.55, C 2.05, C 2.06, O 2.42, O 2.67", "guest_moves_Å": 0.2, "film's_largest_move_Å": 3.1}, {"top_eV": 1.33, "top_is": "the highest point of a pull or a band, as no saddle converged", "neighbours_at_the_top_Å": "H 1.56, C 2.10, O 2.18", "guest_moves_Å": 1.1, "film's_largest_move_Å": 4.2, "lesser_sites_passed": 14}, {"top_eV": 1.58, "next_site_eV": 0.44, "neighbours_there_Å": "H 1.52, H 1.55, C 2.10, C 2.10, H 2.35, O 2.43, O 2.54", "guest_moves_Å": 5.3, "film's_largest_move_Å": 6.5, "lesser_sites_passed": 8}, {"top_eV": 1.89, "top_is": "the highest point of a pull or a band, as no saddle converged", "neighbours_at_the_top_Å": "H 1.55, H 1.73, H 2.07, C 2.10, O 2.46", "next_site_eV": 0.45, "guest_moves_Å": 0.5, "film's_largest_move_Å": 3.3}, {"top_eV": 2.07, "top_is": "the highest point of a pull or a band, as no saddle converged", "neighbours_at_the_top_Å": "H 1.56, H 2.05, C 2.10, O 2.32, H 2.36", "next_site_eV": 0.26, "neighbours_there_Å": "H 1.53, H 1.55, C 2.01, C 2.05, O 2.42", "guest_moves_Å": 4.4, "film's_largest_move_Å": 5.5, "lesser_sites_passed": 2}], "film's_bonds_changed_at_the_end": {"broken": {"C–H": 5}, "made": {"Si–C": 1, "C–H": 4}}, "lasting_change_in_the_film_eV": 0.81}}}, "doubts": ["Some of these results are doubtful; see the notes after them."], "notes_on_the_results": {"doubts": ["At the highest top in cell 1, the state in r²SCAN, r²SCAN+rVV10, PBEsol, HSE06 and DD-PBE0 has a moment of about 2 μB, but the structure was found with 0.", "The highest top in cell 1 is the highest point of a pull or a band, as no saddle converged, so it's rough.", "In cell 1 the single points put the barrier far from the search's own, so an electronic state probably differs.", "In cell 1 the guest leaves the film damaged, so a lower way probably exists, which may be a collective one.", "The highest top in cell 2 is the highest point of a pull or a band, as no saddle converged, so it's rough.", "In cell 2 the guest leaves the film damaged, so a lower way probably exists, which may be a collective one.", "The highest top in cell 3 is the highest point of a pull or a band, as no saddle converged, so it's rough.", "In cell 3 the guest leaves the film damaged, so a lower way probably exists, which may be a collective one."]}, "run_times": ["further relaxations at one charge, in r²SCAN at the searches' cutoff, in our DFT code, 3 runs (145 atoms): 162 to 284 s each on one H200.", "a stretch of the search for hops, in r²SCAN at the searches' cutoff, in our DFT code, 6 runs (145 atoms): 490 to 2,423 s each on one H200.", "searches for saddles and their ends with a learned potential, and not DFT, 6 runs (145 atoms): 936 to 1,363 s each on one shared H100.", "a stretch of the search for hops, in r²SCAN at the searches' cutoff, in our DFT code, 2 runs (145 atoms): 2,485 to 2,820 s each on one H100.", "single points in r²SCAN, with the search for lower states, in our DFT code, 12 runs (144 to 145 atoms): 82 to 1,863 s each on 8 vCPUs (AMD EPYC, AMD EPYC 9755, Intel Xeon, Intel Xeon 6975P-C).", "single points in r²SCAN, then r²SCAN+rVV10, then PBEsol, with the search for lower states, in our DFT code, 8 runs (145 atoms): 241 to 1,588 s each on 8 vCPUs (AMD EPYC, AMD EPYC 9755, Intel Xeon).", "single points in HSE06, then DD-PBE0, with the search for lower states, in our DFT code, 4 runs (145 atoms): 39 to 80 s each on one H200.", "single points in HSE06, then DD-PBE0, with the search for lower states, in our DFT code, 4 runs (145 atoms): 57 to 114 s each on one H100.", "relaxations of the film with the guest taken out, in r²SCAN at the searches' cutoff, in our DFT code, 3 runs (144 atoms): 535 to 768 s each on 4 vCPUs (AMD EPYC, AMD EPYC 9755).", "saddles from proposed paths, in r²SCAN at the searches' cutoff, in our DFT code (145 atoms): 385 s on one H200."]}